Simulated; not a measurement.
{"formula": "TiTa2Ir", "space_group": "P4_2/mmc", "property": "electric field gradients and quadrupole couplings", "method": {"name": "r²SCAN", "program": "dft", "known_error": "These runs use the DFT code's usual PAW data, as the ground state did."}, "notes": ["The gradients are for atoms at rest. Vzz is the tensor's principal value of largest size. A coupling is the size of eQVzz/h, for the isotope's tabulated quadrupole moment Q (Stone, IAEA, INDC(NDS)-0833, 2021).", "Spin–orbit coupling is left out, which can move the gradients at and beside Ta and Ir. In our tests it moved some heavy elements' by next to nothing, and Bi's in Bi₂Se₃ by over half.", "The gradients are those of the magnetic state, whose order, uneven filling of the orbitals or slight distortion can give a site a gradient or an asymmetry that the structure's symmetry forbids. Where it makes a site's atoms differ, the largest is given. An NQR line leaves out the hyperfine field of that order, which would split it."], "caution": "Some of these results are doubtful; see the notes after them.", "structure": {"cell": {"a": 5.106, "c": 5.08}, "sites": [["Ti", "2e", 0, 0, 0.25], ["Ta", "4k", 0.2505, 0.5, 0.5], ["Ir", "2c", 0, 0.5, 0]], "relaxed_in": "r²SCAN", "starting_structure": "a calculated one from the Open Quantum Materials Database"}, "values": {"sites": {"Ti": {"Vzz_1e21_V_per_m2": 3.57, "asymmetry": 0.0, "isotope": "49Ti", "quadrupole_coupling_size_MHz": 21.3, "highest_NQR_line_MHz": 4.57}, "Ta": {"Vzz_1e21_V_per_m2": 20.6, "asymmetry": 0.24, "isotope": "181Ta", "quadrupole_coupling_size_MHz": 1576, "highest_NQR_line_MHz": 336}, "Ir": {"Vzz_1e21_V_per_m2": -7.51, "asymmetry": 0.79, "Vzz_axis": "at right angles to c", "isotope": "191Ir", "quadrupole_coupling_size_MHz": 148, "highest_NQR_line_MHz": 81.4}}}, "ground_state": {"method": "r²SCAN", "program": "dft", "energy_above_hull_meV_per_atom": 1, "magnetic_order": "antiferromagnetic", "kind_of_order_is_decided_in_this_method": false}, "notes_on_the_results": {"notes": ["By Löwdin's projections in the DFT code, Ir's d orbitals hold 7.84 electrons, and dxy + dx²−y² − (dxz + dyz)/2 − dz² is −0.01, with z along the axis of Vzz. These counts move charge from anions to cations, so they compare only between sites with like neighbours, and to about 0.03 electron. A positive imbalance makes Vzz more positive, but uneven p orbitals, which aren't counted, often outweigh it.", "The gradient at Ir is less sure than the known error says.", "At Ti and Ta, a coarser mesh of k-points may change the gradient by up to a quarter, or by 0.04 × 10²¹ V/m² where it is small.", "The remaining notes are on the crystal's structure and ground state.", "The magnetic order is undecided, since the lowest states are too close to rank with confidence. DFT often gives a metal weak moments that the real one lacks, so this one's may not be real."]}, "run_times": {"this_property": ["r²SCAN single point with electric field gradients (16 atoms, 700 k-points, spin-polarised): 40 s on 16 vCPUs (AMD EPYC).", "r²SCAN single point with electric field gradients on a coarser k-mesh as a check (16 atoms, 320 k-points, spin-polarised): 2.0 min on 4 vCPUs (Intel Xeon).", "r²SCAN single point (16 atoms, 384 k-points, spin-polarised): 26 s on 16 vCPUs (AMD EPYC).", "Together these used 25 vCPU-minutes."]}}